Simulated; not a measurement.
{"formula": "Zr2Te", "space_group": "C2/m", "property": "optical response and colour of a metal", "method": {"name": "r²SCAN", "program": "dft", "known_error": "In our tests on 21 metals, its reflectance near 633 nm missed the measured one by 4 percentage points in the median, but by 19 to 28 in copper, TiN and AuAl₂, and in an earlier test by 38 in VN."}, "notes": ["The spectrum is that of independent particles, without local fields or spin–orbit coupling. The free electrons' damping isn't calculated, but taken as 0.1 eV. The transitions between bands are smeared by 0.1 eV, and their lifetimes, which would smooth peaks and dips, are left out.", "A reflectance is a flat surface's at normal incidence, and the colour is that of its mirror reflection in daylight. They and ε are means over polarisations. The film is free-standing and has that mean ε, and the sunlight is AM1.5G. The sphere is far smaller than the wavelength, and a value for a range is a mean over photon energy.", "The lowest plasmon is taken as the first energy at which ε₁ rises through zero with an ε₂ under 2, or under 5 if that zero is sharp. The strongest peak of energy loss can lie far higher. Over 8 eV ε₁ often grazes zero, so the plasmon can be many eV wide, and another zero could have counted. Its energy hasn't been tested against measurement."], "caution": "The crystal's structure or ground state is in some doubt; see the notes after the results.", "values": {"unscreened_plasma_energy_of_free_electrons_eV": 2.18, "least_unscreened_plasma_energy_over_polarisations_eV": 2.09, "polarisation_of_plasmon_and_onset": "none, as they are those of the mean ε", "lowest_plasmon_eV": 17.6, "interband_onset_eV": null, "reflectance_percent": {"450 nm": 52, "550 nm": 54, "633 nm": 52, "650 nm": 52}, "permittivity_at_633_nm": {"ε1": 6.3, "ε2": 22}, "interband_ε2": {"0.5 eV": 50, "0.75 eV": 38, "1 eV": 32, "1.25 eV": 27, "1.5 eV": 25, "2 eV": 23, "3 eV": 16, "5 eV": 8.8}, "colour_CIELAB": {"L*": 78, "a*": -2, "b*": 1, "C*": 2}, "sunlight_absorbed_by_an_opaque_piece_percent": 46, "daylight_through_a_10_nm_film_percent": 19, "width_of_hyperbolic_range_eV": 0.0, "absorption_of_a_small_sphere_in_water_um2_per_um3": {"400 to 700 nm": 13, "700 to 1350 nm": 4.4}, "mean_interband_ε2_from_800_to_2500_nm": 33}, "structure": {"cell": {"a": 10.863, "b": 3.677, "c": 7.882, "beta": 117.05}, "sites": [["Zr", "4i", 0.0488, 0, 0.3282], ["Zr", "4i", 0.3584, 0, 0.9711], ["Te", "4i", 0.3273, 0, 0.3326]], "relaxed_in": "r²SCAN", "starting_structure": "a calculated one from the Alexandria database"}, "ground_state": {"method": "r²SCAN", "program": "dft", "energy_above_hull_meV_per_atom": 94, "magnetic_order": "none"}, "notes_on_the_results": {"notes": ["The free electrons' plasma energy is 2.18 eV (2.3 along b, 2.2 at 3° from c and 2.1 nearly perpendicular to the bc plane). The mean ε₁ first rises through zero at 0.25 eV, but with an ε₂ of 88 that is too damped to count as a plasmon. The lowest zero that is sharp, or has little loss, is the plasmon at 17.60 eV.", "The mean ε₂ of the transitions between bands is already over 1 at 0.3 eV, the lowest energy that is looked at, so no onset is given. A clear window, in which it stays under 1 just above the plasmon, is looked for only where the plasmon lies under 5 eV.", "At 633 nm, depending on the polarisation, the reflectance runs from 48 to 55%, a contrast of 7 points.", "The absorption of a small sphere of it in water has no strong, clear peak between 0.5 and 5 eV, but rises to 52 μm² per μm³ by 5 eV. The sphere's plasmon needs ε₁ near −3.5 and a small ε₂.", "From 4.24 eV to 5.83 eV, ε₁ is negative for one polarisation and positive for another, and that is the widest of several such stretches. But to count as hyperbolic it has to be larger in size than ε₂ in both, and no such range is 0.05 eV wide. Within that stretch it comes nearest at 5.68 eV, where ε is −1.4 + 8.7i along b and 1.6 + 9.7i at 3° from a.", "The remaining notes are on the crystal's structure and ground state.", "The crystal lies 94 meV per atom above another structure of this formula, one built by analogy with a form of Zr₂Se, in space group Pnnm.", "Another structure of this formula, one from the Materials Project in space group Pnma, lies 92 meV per atom below the crystal."]}, "run_times": {"this_property": ["r²SCAN single point with independent-particle optics (6 atoms, 432 k-points, 216-point k-mesh for the optics, 102 bands, k·p interpolation between the k-points): 96 s on 4 vCPUs (Intel Xeon)."]}}